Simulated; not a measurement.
{"formula": "VOTe", "space_group": "Pmmn", "property": "magnetic ground state among collinear orders", "method": {"name": "r²SCAN+rVV10", "program": "dft", "known_error": "On oxides and halides that come out as metals without a U in our tests, it told rightly whether a magnet has a net moment or is an antiferromagnet in 25 of 44, and gave moments to 32 of 38 that have no magnetic order. Its competing phases and elements may have used one too. Put on one zero, their energies agreed within 0.13 meV per atom in nine of ten, but about one magnetic run in fifty ended in another state."}, "notes": ["The moments are spins alone, and a site's is that within a sphere whose radius is about 0.4 of its atom's shortest bond.", "The values with spin–orbit coupling rest on a further run, with no atom moved and the spins started along c. All the others leave it out.", "The polarisation is averaged over about 0.1 eV.", "Moments that are too large can reverse the polarisation's sign, as they do in iron.", "In our tests, without rVV10, r²SCAN made most magnetic metals' net moments too large, a few by over half. A weak moment can be several times too large, and even a large one may not be real.", "Without a U, r²SCAN+rVV10 can turn an insulating oxide or halide with moments into a metal."], "caution": "Some of these results are doubtful; see the notes after them.", "structure": {"origin_choice": 2, "cell": {"a": 3.228, "b": 3.567, "c": 9.137}, "sites": [["V", "2a", 0.25, 0.25, 0.1135], ["O", "2b", 0.25, 0.75, 0.0086], ["Te", "2a", 0.25, 0.25, 0.6878]], "relaxed_in": "r²SCAN+rVV10", "starting_structure": "a calculated one from the Alexandria database"}, "values": {"magnetic_order": "ferromagnetic", "kind_of_order_is_decided_in_this_method": false, "net_moment_μB_per_formula_unit": 1.51, "magnetisation_T": 0.33, "site_moments_μB": {"V": 1.37, "O": -0.04, "Te": -0.19}, "spin_polarisation_at_fermi_level_percent": 50, "with_spin_orbit": {"sizes_of_spin_moments_μB": {"V": 1.39, "Te": 0.17}, "net_spin_moment_μB_per_formula_unit": 1.56}, "without_it_on_the_same_k_points": {"sizes_of_spin_moments_μB": {"V": 1.38, "Te": 0.17}, "net_spin_moment_μB_per_formula_unit": 1.55}, "list_of_orders_from_another_structure_or_filling": [{"order": "spins opposed in 1/4 of the V–V pairs at 3.17 Å, half at 3.40 Å and 1/4 at 7.46 Å", "energy_meV_per_magnetic_atom": -3.2}, {"order": "parallel spins", "energy_meV_per_magnetic_atom": 0}, {"order": "spins opposed in 3/4 of the V–V pairs at 3.17 Å, half at 3.40 Å and 1/4 at 7.46 Å", "energy_meV_per_magnetic_atom": 4.4}, {"order": "spins opposed in none of the V–V pairs at 3.17 Å, none at 3.40 Å and all at 7.46 Å", "energy_meV_per_magnetic_atom": 14.3}, {"order": "spins opposed in all of the V–V pairs at 3.17 Å, none at 3.40 Å and none at 7.46 Å", "energy_meV_per_magnetic_atom": 24}]}, "ground_state": {"method": "r²SCAN+rVV10", "program": "dft", "energy_above_hull_meV_per_atom": 167}, "notes_on_the_results": {"notes": ["By their coarse meshes of k-points, the list's energies can be several meV off.", "The runs in the list of orders had another structure, spin state or filling of the orbitals than the ground state, so their energies don't measure the coupling of its spins.", "The crystal's relaxation began in space group P4/nmm with 6 atoms in the primitive cell, and didn't keep that symmetry.", "The magnetic order is undecided, since the lowest states are too close to rank with confidence. One of them has opposed spins and no net moment, and the values are for another.", "This is the lowest state found from 15 collinear starts. The list's distances and energies, per V, are from rougher runs with fewer k-points, on the structure to which parallel spins first relaxed. With the two compared states relaxed and with the full k-points, the best other state (spins opposed in half of the pairs at 3.17 Å, half at 3.40 Å and half at 7.46 Å) lies 0.7 meV per V higher. The list leaves out further states, from +25 up.", "Parallel spins gain 36 meV per V by a distortion that changes the crystal's symmetry, to which an opposed order led, and the comparison allows for that."]}}